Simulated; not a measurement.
{"formula": "Cr2P2O7", "space_group": "C2/c", "property": "electric field gradients and quadrupole couplings", "method": {"name": "r²SCAN+U (U = 1 eV on Cr)", "program": "dft", "known_error": "In our tests on 74 crystals, none a known magnet or with a U, 83 quadrupole couplings lay typically 10% from the measured ones, but small ones can be far off, and in four salts with nearly degenerate d orbitals Fe's Mössbauer splittings were mostly 1.6 to 3 times too large."}, "notes": ["The gradients are for atoms at rest. Vzz is the tensor's principal value of largest size. A coupling is the size of eQVzz/h, for the isotope's tabulated quadrupole moment Q (Stone, IAEA, INDC(NDS)-0833, 2021). A site's number counts its element's sites in the structure's order.", "The gradients are those of the magnetic state, whose order, uneven filling of the orbitals or slight distortion can give a site a gradient or an asymmetry that the structure's symmetry forbids. Where it makes a site's atoms differ, the largest is given. An NQR line leaves out the hyperfine field of that order, which would split it.", "The remaining notes are on the crystal's structure and ground state.", "In our tests on oxides, the gap in r²SCAN with a U missed measured ones by 0.5 eV on average, and was about as often too wide as too narrow.", "r²SCAN+U can choose the wrong magnetic order, or give one to a crystal that really has none."], "caution": "Some of these results are doubtful; see the notes after them.", "structure": {"cell": {"a": 20.248, "b": 8.368, "c": 9.34, "beta": 96.26}, "sites": [["Cr", "8f", 0.0105, 0.1873, 0.0232], ["Cr", "8f", 0.1638, 0.3149, 0.1597], ["Cr", "8f", 0.179, 0.3124, 0.6902], ["P", "8f", 0.0625, 0.4813, 0.8526], ["P", "8f", 0.1064, 0.0133, 0.3238], ["P", "8f", 0.2327, 0.0172, 0.5314], ["O", "4e", 0, 0.5869, 0.25], ["O", "8f", 0.0445, 0.0017, 0.406], ["O", "8f", 0.0474, 0.3573, 0.4097], ["O", "8f", 0.0755, 0.3522, 0.9664], ["O", "8f", 0.0987, 0.1468, 0.2135], ["O", "8f", 0.1236, 0.1447, 0.764], ["O", "8f", 0.1204, 0.4913, 0.7582], ["O", "8f", 0.1638, 0.0697, 0.445], ["O", "8f", 0.2163, 0.4964, 0.5789], ["O", "8f", 0.2267, 0.1408, 0.1068], ["O", "8f", 0.248, 0.1563, 0.6337]], "relaxed_in": "r²SCAN+U (U = 1 eV on Cr)", "starting_structure": "a measured one from the Crystallography Open Database"}, "values": {"sites": {"Cr1": {"Vzz_1e21_V_per_m2": 2.72, "asymmetry": 0.98, "isotope": "53Cr", "quadrupole_coupling_size_MHz": 9.87, "highest_NQR_line_MHz": 5.66}, "Cr2": {"Vzz_1e21_V_per_m2": -5.94, "asymmetry": 0.37, "isotope": "53Cr", "quadrupole_coupling_size_MHz": 21.5, "highest_NQR_line_MHz": 11.0}, "Cr3": {"Vzz_1e21_V_per_m2": 1.37, "asymmetry": 0.5, "isotope": "53Cr", "quadrupole_coupling_size_MHz": 4.98, "highest_NQR_line_MHz": 2.59}, "P1": {"Vzz_1e21_V_per_m2": 5.5, "asymmetry": 0.41}, "P2": {"Vzz_1e21_V_per_m2": 5.75, "asymmetry": 0.32}, "P3": {"Vzz_1e21_V_per_m2": 5.57, "asymmetry": 0.34}, "O1": {"Vzz_1e21_V_per_m2": 13.7, "asymmetry": 0.33, "Vzz_axis": "at 21° to its shortest bond (to P)", "isotope": "17O", "quadrupole_coupling_size_MHz": 8.5, "highest_NQR_line_MHz": 2.5}, "O2": {"Vzz_1e21_V_per_m2": 9.27, "asymmetry": 0.54, "Vzz_axis": "towards a neighbouring P", "isotope": "17O", "quadrupole_coupling_size_MHz": 5.74, "highest_NQR_line_MHz": 1.64}, "O3": {"Vzz_1e21_V_per_m2": 9.95, "asymmetry": 0.26, "Vzz_axis": "towards a neighbouring P", "isotope": "17O", "quadrupole_coupling_size_MHz": 6.16, "highest_NQR_line_MHz": 1.82}, "O4": {"Vzz_1e21_V_per_m2": 9.48, "asymmetry": 0.57, "Vzz_axis": "towards a neighbouring P", "isotope": "17O", "quadrupole_coupling_size_MHz": 5.87, "highest_NQR_line_MHz": 1.67}, "O5": {"Vzz_1e21_V_per_m2": 9.47, "asymmetry": 0.6, "Vzz_axis": "towards a neighbouring P", "isotope": "17O", "quadrupole_coupling_size_MHz": 5.86, "highest_NQR_line_MHz": 1.66}, "O6": {"Vzz_1e21_V_per_m2": 9.84, "asymmetry": 0.25, "Vzz_axis": "towards a neighbouring P", "isotope": "17O", "quadrupole_coupling_size_MHz": 6.09, "highest_NQR_line_MHz": 1.81}, "O7": {"Vzz_1e21_V_per_m2": 9.58, "asymmetry": 0.46, "Vzz_axis": "towards a neighbouring P", "isotope": "17O", "quadrupole_coupling_size_MHz": 5.93, "highest_NQR_line_MHz": 1.71}, "O8": {"Vzz_1e21_V_per_m2": 14.2, "asymmetry": 0.27, "Vzz_axis": "at 17° to its shortest bond (to P)", "isotope": "17O", "quadrupole_coupling_size_MHz": 8.77, "highest_NQR_line_MHz": 2.59}, "O9": {"Vzz_1e21_V_per_m2": 9.45, "asymmetry": 0.45, "Vzz_axis": "towards a neighbouring P", "isotope": "17O", "quadrupole_coupling_size_MHz": 5.85, "highest_NQR_line_MHz": 1.69}, "O10": {"Vzz_1e21_V_per_m2": 9.43, "asymmetry": 0.51, "Vzz_axis": "towards a neighbouring P", "isotope": "17O", "quadrupole_coupling_size_MHz": 5.84, "highest_NQR_line_MHz": 1.67}, "O11": {"Vzz_1e21_V_per_m2": 9.3, "asymmetry": 0.5, "Vzz_axis": "towards a neighbouring P", "isotope": "17O", "quadrupole_coupling_size_MHz": 5.76, "highest_NQR_line_MHz": 1.65}}}, "ground_state": {"method": "r²SCAN+U", "program": "dft", "energy_above_hull_meV_per_atom": 39, "magnetic_order": "antiferromagnetic"}, "notes_on_the_results": {"notes": ["By Löwdin's projections, O1's p orbital along the axis of Vzz holds 1.48 electrons, and the two across it 1.82 each on average; O3's p orbital along the axis of Vzz holds 1.56 electrons, and the two across it 1.79 each on average; O8's p orbital along the axis of Vzz holds 1.48 electrons, and the two across it 1.82 each on average. These counts move charge from anions to cations, so they compare only between sites with like neighbours, and to about 0.03 electron. In our tests such counts followed large changes of a gradient, but not always those of about 10%.", "Where the asymmetry is near 1, Vzz's sign and axis say little.", "The remaining notes are on the crystal's structure and ground state.", "The electrons with a U may settle in several states, and this is the lowest that a search found in this cell."]}, "run_times": {"this_property": ["r²SCAN+U single point with electric field gradients (66 atoms, 50 k-points, spin-polarised): 3.9 min on 16 vCPUs (AMD EPYC).", "r²SCAN+U single point (66 atoms, 50 k-points, spin-polarised): 4.9 min on 16 vCPUs (AMD EPYC).", "Together these used 2.4 vCPU-hours."]}}